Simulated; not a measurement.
{"formula": "Ni5CuZn6", "space_group": "Cmmm", "property": "relaxed structure and formation energy", "method": {"name": "r²SCAN", "program": "dft", "known_error": "On alloys and other crystals with few anions or none in our tests, it missed measured formation enthalpies by 0.05 eV per atom and volumes by 1.5% on average. Its competing phases and elements may have used any of our builds. Put on one zero, their energies agreed within 0.13 meV per atom in nine of ten, but about one magnetic run in fifty ended in another state."}, "notes": ["A learned potential took the relaxation's first steps, and DFT finished it. No distortion of lower symmetry was looked for, except any that an order of spins or orbitals brings, so the crystal may be unstable against one.", "The hull is built from a list of measured and predicted phases of these elements, in the same method. Most of those were relaxed by a learned potential and then loosely by DFT, which in a few left the potential's cell as it was.", "In our tests the cohesive energies of 22 transition metals missed by 0.4 eV per atom on average, and a compound carries its elements' errors in proportion.", "The states at the Fermi level are averaged over about 0.1 eV.", "A label such as Ni1 counts that element's sites, in the structure's order.", "The formation energy is relative to ferromagnetic fcc Ni, fcc Cu and hcp Zn.", "Our list of phases has no other structure of this formula, so none was compared."], "caution": "Some of these results are doubtful; see the notes after them.", "structure": {"cell": {"a": 4.125, "b": 12.38, "c": 5.503}, "sites": [["Ni", "2a", 0, 0, 0], ["Ni", "4i", 0, 0.3347, 0], ["Ni", "4j", 0, 0.3344, 0.5], ["Cu", "2d", 0, 0, 0.5], ["Zn", "4l", 0, 0.5, 0.2468], ["Zn", "8n", 0, 0.1686, 0.2483]], "relaxed_in": "r²SCAN", "before_relaxation": {"source": "a calculated one from the Alexandria database", "space_group": "Cmmm", "cell": {"a": 4.155, "b": 12.461, "c": 5.683}, "sites": [["Ni", "2a", 0, 0, 0], ["Ni", "4i", 0, 0.335, 0], ["Ni", "4j", 0, 0.3345, 0.5], ["Cu", "2d", 0, 0, 0.5], ["Zn", "4l", 0, 0.5, 0.2468], ["Zn", "8n", 0, 0.1687, 0.2484]]}}, "values": {"formation_energy_eV_per_atom": -0.214, "energy_above_hull_meV_per_atom": 16, "cohesive_energy_eV_per_atom": 3.21, "band_gap_eV": 0.0, "states_at_fermi_level_per_eV_per_atom": 0.47, "unenhanced_sommerfeld_coefficient_mJ_per_K2_per_mol_of_atoms": 1.11, "density_g_per_cm3": 8.86, "volume_Å3_per_atom": 11.71, "magnetic_order": "none", "dimensions_of_bonding": 3, "is_polar": false, "nearest_neighbours_Å": {"Ni–Zn": 2.46, "Cu–Zn": 2.49}, "neighbours": {"Ni1": "8 Zn (4 at 2.47 and 4 at 2.50 Å), 2 Cu at 2.75 Å and 4 Ni at 2.91 Å", "Ni2": "8 Zn (2 at 2.46 and 6 at 2.47 Å) and 6 Ni (2 at 2.75, 2 at 2.91 and 2 at 2.94 Å)", "Ni3": "8 Zn at 2.48 Å, 2 Ni at 2.75 Å and 2 Cu at 2.91 Å", "Cu": "8 Zn (4 at 2.49 and 4 at 2.51 Å) and 6 Ni (2 at 2.75 and 4 at 2.91 Å)", "Zn1": "6 Ni (2 at 2.46, 2 at 2.47 and 2 at 2.48 Å), 2 Cu at 2.49 Å and 2 Zn at 2.72 and 2.79 Å", "Zn2": "7 Ni (3 at 2.47, 3 at 2.48 and 1 at 2.50 Å), 1 Cu at 2.51 Å and 6 Zn at 2.73 to 2.93 Å"}, "lowest_mixture_of_other_formulas": [{"formula": "NiZn", "space_group": "P4/mmm", "share_of_atoms": 0.833, "formation_energy_eV_per_atom": -0.254, "structure_is_from": "the Materials Project"}, {"formula": "Cu5Zn8", "space_group": "I-43m", "share_of_atoms": 0.114, "formation_energy_eV_per_atom": -0.126, "structure_is_from": "the Materials Project"}, {"formula": "Cu3Zn", "space_group": "Pm-3m", "share_of_atoms": 0.053, "formation_energy_eV_per_atom": -0.076, "structure_is_by_analogy": true}], "energy_above_that_mixture_meV_per_atom": 16}, "notes_on_the_results": {"notes": ["In a separate calculation of its elastic constants at 0 K, a strain lowered the structure's energy, so it came out mechanically unstable. These values are for it undistorted.", "The relaxed crystal is itself among the listed phases, one from Alexandria.", "No lower state came from starting with parallel or opposed spins. The first, coarse run had moments, which died in the relaxation."]}, "run_times": {"relaxation_and_ground_state": ["The learned potential PET-OMat, first guess at the structure, which DFT may not use (12 atoms): 15 s on 4 vCPUs (Intel Xeon).", "r²SCAN single point, 11 runs (12 atoms): from 13 s (216 k-points, light settings) to 41 s (216 k-points, spin-polarised, light settings) on 4 vCPUs (AMD EPYC), summing to 5.0 min.", "r²SCAN relaxation, 2 runs (12 atoms, 270 k-points, spin-polarised, 7 steps): 33 to 34 s each on 16 vCPUs (AMD EPYC).", "r²SCAN single point with band energies (12 atoms, 320 k-points, bands at 256 k-points): 18 s on 16 vCPUs (AMD EPYC).", "Together these used 44 vCPU-minutes."]}}